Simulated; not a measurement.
{"formula": "Sr2Zn2O2SeS", "space_group": "P3m1", "property": "point defect", "of": {"defect": "F on Se's site"}, "method": {"name": "HSE06 supercell at one k-point, with the atoms held where r²SCAN left them after a search in PBEsol, and corrected for its size", "program": "VASP 6.6.1, with our DFT code for the band gap and the permittivities, and pydefect 0.10.1 for the correction"}, "notes": ["Charges from +1 to −3 were calculated, in a supercell of 56 atoms whose images lie 10.5 Å apart. There, at one mean-value k-point, away from Γ, VASP relaxed 20 defect structures with PBEsol, and then, with r²SCAN, the best at each charge that the defect held. A relaxation stops, often at its first step in the second functional, once it is predicted to gain under 4 meV more in the first or 8 meV in the second, and that gain is counted. One that runs out of steps may have up to 50 meV left. The size correction (after Kumagai and Oba) uses a static permittivity of 9.2 to 10.9 by axis.", "Only the nearest neighbours are listed, so longer bonds may be left out.", "The remaining notes are on the crystal's structure and ground state.", "The gap in r²SCAN is typically 20 to 30% too narrow, by our tests."], "caution": "Some of these results are doubtful; see the notes after them.", "values": {"host_band_gap_eV": 3.1, "stable_charges": null, "transition_levels": [{"charges": "+1/-1", "above_valence_band_eV": null, "below_conduction_band_eV": null}]}, "structure": {"cell": {"a": 3.968, "c": 11.684}, "sites": [["Sr", "1a", 0, 0, 0], ["Sr", "1b", "1/3", "2/3", 0.4887], ["Zn", "1c", "2/3", "1/3", 0.2643], ["Zn", "1c", "2/3", "1/3", 0.7754], ["O", "1c", "2/3", "1/3", 0.4257], ["O", "1c", "2/3", "1/3", 0.9369], ["Se", "1a", 0, 0, 0.6931], ["S", "1b", "1/3", "2/3", 0.1945]], "relaxed_in": "r²SCAN", "starting_structure": "a calculated one from the Open Quantum Materials Database"}, "ground_state": {"method": "r²SCAN", "program": "our DFT code", "energy_above_hull_meV_per_atom": 3, "magnetic_order": "none"}, "notes_on_the_results": {"notes": ["VASP then ran HSE06 on three of the defect's structures and on the perfect cell, with the atoms held. Those are the states that were stable in r²SCAN or might become so, and the hybrid hasn't tested any other charge. The valence-band top is the perfect cell's highest level, moved by r²SCAN's step from its k-point to the true top, and the gap of 3.1 eV is HSE06's by our DFT code.", "As the Fermi level rises through the gap, the defect's charge seems to go from +1 to −1. (+1/−1) isn't settled: at a charge of 0, the search for a trapped electron found only one that has at most a quarter of its orbital on any one atom, and whose depth this method can't give. Such a carrier can still be a small polaron that one atom shares with its neighbours. By r²SCAN or r²SCAN+rVV10, with the self-interaction taken out, most that we examined had over two thirds of their orbital on seven atoms. Whatever that state's energy, the charges +1 and −1 cross 2.28 eV above the valence-band top and 0.82 eV below the conduction-band bottom, so the donor level is at least that deep. The charge of −1 may not be stable at all, since the state at a charge of 0 may lie lower.", "Counting from the valence-band top, the study from r²SCAN's energies, in the same gap, has (+1/−1) unsettled at 2.18 eV.", "At a charge of +1, it has 3 Sr at 2.52 Å, where Se had 3 Zn at 2.48 Å and 3 Sr at 3.31 Å (of which 3 Zn are now 3.45 Å away), and lies 1.0 Å off the site. At a charge of −1, it has 3 Sr at 2.42 Å and 3 O at 2.95 Å, where Se had 3 Zn at 2.48 Å and 3 Sr at 3.31 Å (of which 3 Zn are now 3.03 Å away), and lies 1.5 Å off the site.", "HSE06 often makes so wide a gap too narrow, by a few tenths of an eV or, in the widest, by over 2 eV, so levels may lie further from one edge or both than is given, and one just inside the true gap may be missed."], "on_the_method": {"known_error": "Twenty donors' levels were 0.13 eV from measured ones on average, but the eight deeper than 0.1 eV were 0.3 off and the worst 1.2."}}, "run_times": {"this_property": ["Our DFT code, r²SCAN single point (8 atoms, 72 k-points): 7 s on 4 vCPUs (AMD EPYC).", "Our DFT code, HSE06 single point (8 atoms, 72 k-points): 36 s on 16 vCPUs (AMD EPYC).", "Our DFT code, r²SCAN single point with band energies (8 atoms, 144 k-points, bands at 4 k-points): 7 s on 4 vCPUs (AMD EPYC).", "Our DFT code, r²SCAN DFPT Γ-point phonons, permittivity and Born charges with their ground state (8 atoms, 144 k-points, further k-points of its own for the field's response): 40 s on 16 vCPUs (AMD EPYC).", "pydefect, finite-size charge corrections, 30 runs: 2 to 3 s each on 4 vCPUs, summing to 72 s.", "Its runs, timed or not, include those on the perfect crystal, and the semilocal search for the defect's structures."]}}